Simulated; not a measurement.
{"formula": "Cu5MnBr12", "space_group": "C2/m", "property": "electric field gradients and quadrupole couplings", "method": {"name": "r²SCAN+U+rVV10 (U = 3 eV on Cu and 1.7 eV on Mn)", "program": "dft", "known_error": "In our tests on 74 crystals, none a known magnet or with a U, 83 quadrupole couplings lay typically 10% from the measured ones, but small ones can be far off, and in four salts with nearly degenerate d orbitals Fe's Mössbauer splittings were mostly 1.6 to 3 times too large."}, "notes": ["The gradients are for atoms at rest. Vzz is the tensor's principal value of largest size. A coupling is the size of eQVzz/h, for the isotope's tabulated quadrupole moment Q (Stone, IAEA, INDC(NDS)-0833, 2021). A site's number counts its element's sites in the structure's order.", "The gradients are those of the magnetic state, whose order, uneven filling of the orbitals or slight distortion can give a site a gradient or an asymmetry that the structure's symmetry forbids. Where it makes a site's atoms differ, the largest is given. An NQR line leaves out the hyperfine field of that order, which would split it.", "The remaining notes are on the crystal's structure and ground state.", "In our tests on five chlorides and bromides, the gap in r²SCAN with a U was up to 1.5 eV too narrow.", "r²SCAN+U+rVV10 can choose the wrong magnetic order, or give one to a crystal that really has none.", "Where Cu is beyond divalent, the gap and the moments can be false: r²SCAN with a U gave both to LaCuO₃, whose films are paramagnetic metals (Wang et al., arXiv:2504.07369, 2025)."], "caution": "Some of these results are doubtful; see the notes after them.", "structure": {"cell": {"a": 6.972, "b": 10.6, "c": 12.586, "beta": 102.92}, "sites": [["Cu", "2a", 0, 0, 0], ["Cu", "4g", 0, 0.3327, 0], ["Cu", "4h", 0, 0.1688, 0.5], ["Mn", "2d", 0, 0.5, 0.5], ["Br", "4i", 0.0927, 0, 0.3871], ["Br", "4i", 0.3359, 0, 0.8801], ["Br", "8j", 0.0811, 0.3235, 0.3746], ["Br", "8j", 0.1662, 0.1667, 0.1186]], "relaxed_in": "r²SCAN+U+rVV10 (U = 3 eV on Cu and 1.7 eV on Mn)", "starting_structure": "a calculated one from the Alexandria database"}, "values": {"sites": {"Cu1": {"Vzz_1e21_V_per_m2": -10.2, "asymmetry": 0.05, "Vzz_axis": "at 90° to its shortest bond (to Br)", "isotope": "63Cu", "quadrupole_coupling_size_MHz": 54.1, "highest_NQR_line_MHz": 27.1}, "Cu2": {"Vzz_1e21_V_per_m2": -10.9, "asymmetry": 0.05, "Vzz_axis": "at 90° to its shortest bond (to Br)", "isotope": "63Cu", "quadrupole_coupling_size_MHz": 57.7, "highest_NQR_line_MHz": 28.9}, "Cu3": {"Vzz_1e21_V_per_m2": -10.9, "asymmetry": 0.06, "Vzz_axis": "at 88° to its shortest bond (to Br)", "isotope": "63Cu", "quadrupole_coupling_size_MHz": 58.2, "highest_NQR_line_MHz": 29.1}, "Mn": {"Vzz_1e21_V_per_m2": 5.57, "asymmetry": 0.06, "isotope": "55Mn", "quadrupole_coupling_size_MHz": 44.5, "highest_NQR_line_MHz": 13.3}, "Br1": {"Vzz_1e21_V_per_m2": -16.3, "asymmetry": 0.87, "isotope": "79Br", "quadrupole_coupling_size_MHz": 122, "highest_NQR_line_MHz": 68.2}, "Br2": {"Vzz_1e21_V_per_m2": -23.8, "asymmetry": 0.48, "isotope": "79Br", "quadrupole_coupling_size_MHz": 177, "highest_NQR_line_MHz": 92.1}, "Br3": {"Vzz_1e21_V_per_m2": 19.8, "asymmetry": 0.76, "isotope": "79Br", "quadrupole_coupling_size_MHz": 148, "highest_NQR_line_MHz": 80.7}, "Br4": {"Vzz_1e21_V_per_m2": -24.7, "asymmetry": 0.26, "isotope": "79Br", "quadrupole_coupling_size_MHz": 184, "highest_NQR_line_MHz": 93.2}}}, "ground_state": {"method": "r²SCAN+U+rVV10", "program": "dft", "energy_above_hull_meV_per_atom": 13, "magnetic_order": "antiferromagnetic"}, "notes_on_the_results": {"notes": ["By Löwdin's projections, Cu1's d orbitals hold 9.55 electrons, and dxy + dx²−y² − (dxz + dyz)/2 − dz² is −0.42, with z along the axis of Vzz; Cu2's d orbitals hold 9.53 electrons, and dxy + dx²−y² − (dxz + dyz)/2 − dz² is −0.43, with z along the axis of Vzz; Cu3's d orbitals hold 9.54 electrons, and dxy + dx²−y² − (dxz + dyz)/2 − dz² is −0.42, with z along the axis of Vzz. These counts move charge from anions to cations, so they compare only between sites with like neighbours, and to about 0.03 electron. A positive imbalance makes Vzz more positive, but uneven p orbitals, which aren't counted, often outweigh it.", "Where the asymmetry is near 1, Vzz's sign and axis say little.", "The remaining notes are on the crystal's structure and ground state.", "The crystal's relaxation moved far from the starting structure.", "In its magnetic order, a distortion strains the crystal by up to 0.3%, which is averaged out in the structure that is given.", "The electrons with a U may settle in several states, and this is the lowest that a search found in this cell."]}, "run_times": {"this_property": ["r²SCAN+U+rVV10 single point with electric field gradients (36 atoms, 54 k-points, spin-polarised): 2.1 min on 16 vCPUs (Intel Xeon).", "r²SCAN+U+rVV10 single point (36 atoms, 54 k-points, spin-polarised): 2.8 min on 16 vCPUs (Intel Xeon).", "Together these used 78 vCPU-minutes."]}}